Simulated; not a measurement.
{"formula": "Zr4GeTe5", "space_group": "C2/m", "property": "plasma frequency and Fermi velocity", "method": {"name": "r²SCAN+rVV10", "program": "The DFT code and BoltzTraP2 26.3.1", "known_error": "In our tests on 28 metals, its plasma frequencies missed the measured ones by 13% in the median and were mostly too high, most of all in the magnets Fe and FeSn, at 1.7 and 2.6 times the measured."}, "notes": ["BoltzTraP2 interpolated the bands from 614 irreducible k-points. The sums over the Fermi surface are at 300 K, without spin–orbit coupling. The plasma frequency is Drude's, unscreened. All electrons are taken to have one mean free path λ, which isn't calculated. Correlations that make electrons heavier are left out."], "structure": {"cell": {"a": 17.497, "b": 3.933, "c": 8.132, "beta": 101.98}, "sites": [["Zr", "4i", 0.157, 0, 0.0727], ["Zr", "4i", 0.5004, 0, 0.228], ["Ge", "2a", 0, 0, 0], ["Te", "2c", 0, 0, 0.5], ["Te", "4i", 0.33, 0, 0.1872], ["Te", "4i", 0.3329, 0, 0.6638]], "relaxed_in": "r²SCAN+rVV10", "starting_structure": "a calculated one from the Alexandria database"}, "values": {"plasma_frequency_eV": 2.72, "rms_fermi_velocity_1e5_m_per_s": 4.43, "resistivity_times_mean_free_path_1e-16_ohm_m2": 31.4, "lowest_plasma_frequency_eV": 1.51, "highest_plasma_frequency_eV": 3.31, "resistivity_times_mean_free_path_along_best_axis_1e-16_ohm_m2": 23.2, "resistivity_times_mean_free_path_along_worst_axis_1e-16_ohm_m2": 100.0}, "ground_state": {"method": "r²SCAN+rVV10", "program": "dft", "energy_above_hull_meV_per_atom": 30, "magnetic_order": "none"}, "notes_on_the_results": {"notes": ["The plasma frequency is 3.31 eV along b, 3.00 at 2° from a and 1.51 at 2° from the normal to the ab plane, with a root mean square of 2.72. On their own k-mesh, these sums have 0.40 states per eV and atom at the Fermi level.", "The resistivity times λ is 23.2 × 10⁻¹⁶ Ω m² along b, 23.5 along a and 100 normal to the ab plane, with a harmonic mean of 31.4."]}, "run_times": {"this_property": ["r²SCAN+rVV10 single point with band energies, 5 runs (10 atoms, 160 k-points): from 14 s (bands at 82 k-points) to 33 s (bands at 614 k-points) on 16 vCPUs (AMD EPYC), summing to 1.7 min.", "BoltzTraP2, band interpolation and Boltzmann transport, 3 runs (10 atoms, 6 bands): from 3 s (82 irreducible k-points) to 4 s (614 irreducible k-points) on 4 vCPUs, summing to 10 s.", "Together these used 28 vCPU-minutes."]}}